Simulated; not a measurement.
{"formula": "Ba6W2ON6", "space_group": "R-3", "property": "spin–orbit splittings at the band edges", "method": {"name": "r²SCAN with spin–orbit coupling", "program": "dft", "known_error": "In our tests on 11 semiconductors with no atom heavier than tellurium, r²SCAN's split-off energies were typically 5% under the measured ones (in Carrier and Wei, arXiv:cond-mat/0403409), while its gaps are usually too narrow, and its spin splittings have had only one test against measurement (Sakano et al., arXiv:1205.3005)."}, "notes": ["The bands, and so the gap, were made self-consistent with spin–orbit coupling, with no atom moved.", "The crystal has an inversion, which with time reversal keeps every level twofold, so no band's spins are split.", "Coordinates of k are in the reciprocal axes of the conventional cell."], "structure": {"cell": {"a": 8.127, "c": 17.644}, "sites": [["Ba", "18f", 0.0237, 0.4331, 0.7499], ["W", "6c", 0, 0, 0.2527], ["O", "3a", 0, 0, 0], ["N", "18f", 0.0171, 0.2344, 0.2413]], "relaxed_in": "r²SCAN", "starting_structure": "a calculated one from the Open Quantum Materials Database"}, "values": {"r²SCAN_gap_without_the_coupling_eV": 1.06, "r²SCAN_gap_with_the_coupling_eV": 1.06, "valence_top_at": "near k = (0, 0, 1.37)", "conduction_bottom_at": "zone-boundary point k = (0, 0.5, 1)", "valence_spin_splitting_meV": 0, "valence_spin_splitting_coefficient_α_eV_Å": 0, "conduction_spin_splitting_meV": 0, "conduction_spin_splitting_coefficient_α_eV_Å": 0}, "ground_state": {"method": "r²SCAN", "program": "dft", "energy_above_hull_meV_per_atom": 80, "magnetic_order": "none"}, "notes_on_the_results": {"notes": ["Without the coupling, neither edge is a threefold level that lies clear of the other bands, so no split-off energy is given.", "The remaining notes are on the crystal's structure and ground state.", "At its size, the gap in r²SCAN is typically 20 to 40% too narrow, by our tests, and can be under half the real one."]}, "run_times": {"this_property": ["r²SCAN+SOC single point with band energies (15 atoms, 3×3×3 k-mesh, with a search for the band edges over many further k-points): 10 s on 16 vCPUs (AMD EPYC)."]}}